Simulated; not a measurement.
{"step": "HCOOH* + F* → HCOO* + HF*", "face": "Mo(110)", "about": "Part of a network of reactions for the thermal atomic layer deposition of Mo on itself. The slab was cut from the crystal at rev-vdW-DF2's lattice (a = 3.149 Å), and is 6.7 Å thick, with its lowest 50% of atoms held. In rev-vdW-DF2's tests of this slab with Cl, CO and an adatom, a finer k-mesh than the energies' moved an energy of adsorption by up to 0.03 eV (1.5%), a wider cell (where the site was the same) by 0.02 eV (0.8%), and more held layers by 0.02 eV (0.9%), where the percentages are of those energies' mean size. ", "method": "Plane-wave PAW DFT in our DFT code. rev-vdW-DF2 made the structures and vibrations, from starts that learned potentials proposed, and r²SCAN+rVV10, optB88-vdW and RPBE are single points on those structures. optB88-vdW is close kin to rev-vdW-DF2, so their agreement shows little, and RPBE has no dispersion, so it binds large fragments too weakly. A star marks what is adsorbed. Each fragment is alone in its cell on a clean face, where a film that grows is crowded and rough. Energies are electronic, with no zero-point energy unless they say so. The slab is Mo64, with its lowest 32 atoms held, in a cell of 1.12 nm² by 22.5 Å, with a dipole correction. Its k-mesh is 2×2 shifted for structures and 3×3 for energies, which are extrapolated from a Gaussian smearing of 0.2 eV. Each energy had a search for lower electronic states. rev-vdW-DF2's also tested for a magnet, and the other methods have spin only where it found one. Wavenumbers are with the slab held still, so by the reduced mass the stretch of a bond to one of its atoms is too low, by up to about half where that atom is much the lighter. Reactants and products are each at their lowest found, and apart, from runs that aren't among those timed here. Atoms count as bonded within 1.22 times the sum of their covalent radii plus 0.1 Å, and hollows of different stacking aren't told apart.", "search": "The learned potential PET-MAD began 18 scans and 40 guesses with the bonds half made, and refined the lowest, which it also tried at 24 other places. Another learned potential climbed from 32 copies of the lowest tops. DFT tried 2 of the lowest paths, and a lower one may exist. Moves between sites and conformers are taken to be faster than the step. One calculator jumped between all these structures, which is the likely cause of any warning on its trajectory's energy.", "known_errors": ["Against 15 barriers of small molecules on Ru, Rh, Ir and NiAl, derived from measurements (three are those of functionals that match molecular beams, one of them RPBE), the mean absolute error was 0.41 eV (46% of the mean size) in rev-vdW-DF2, 0.50 (55%) in r²SCAN+rVV10, 0.35 (39%) in optB88-vdW and 0.16 (18%) in RPBE. On average rev-vdW-DF2 put the 7 from the gas 0.56 eV (77%) too low, the 5 splittings on the surface 0.29 eV (31%) too low and the 3 recombinations 0.28 eV (22%) too high. In rev-vdW-DF2, 29 differences between them of over 0.2 eV (0.87 on average) were 58% off, and 86% had the right sign. So rev-vdW-DF2 missed our pass mark (0.2 eV and 25%, with differences under 50% off and 85% right in sign). RPBE met it. Trends between faces are barely tested. No measured case had a halogen, a precursor or a large ligand, or was on Mo or a silicide.", "A random 162 steps were searched again on PET-MAD alone, about three times as hard and from another seed. In rev-vdW-DF2 its top was over 0.1 eV lower (about 14% of a typical barrier) in 24, and that much higher in 11. Only 10 of the lower ones were converged saddles that lead to the products, and those were at most 0.5 eV lower.", "As a test of the program alone, VASP made r²SCAN+rVV10 single points on the same structures for 1099 steps of smaller fragments without spin. Its barriers differed from our DFT code's by a mean 0.004 eV (0.6% of their mean size), and by at most 0.03."], "outcome": "The top is a saddle that was converged on DFT's forces, with a negative curvature along its mode. DFT relaxations from its two sides gave the structures before and after it. Those could stop at 0.05 eV/Å, so either may be a shelf and no true minimum.", "top_above_the_reactants_eV": {"rev-vdW-DF2": 0.35, "r²SCAN+rVV10": 0.43, "optB88-vdW": 0.4, "RPBE": 0.38, "range": "0.08 eV, 21% of their mean size (0.08 eV without RPBE)"}, "reaction_energy_eV": {"rev-vdW-DF2": 0.54, "r²SCAN+rVV10": 0.64, "optB88-vdW": 0.62, "RPBE": 0.4, "range": "0.24 eV, 44% of their mean size (0.10 eV without RPBE)", "signs": "agree"}, "rates": {"about": "By transition-state theory, at kT/h over the highest in free energy of the top and the two sides, with no tunnelling, diffusion or count of equivalent paths. Where two fragments meet, a constant is per site, and is to be multiplied by both coverages. The adsorbate's atoms vibrate harmonically on a rigid slab, with imaginary modes and those under 50 cm⁻¹ raised to that, which understates the entropy of what is loosely bound.", "°C": [200, 300, 400], "forward": {"rev-vdW-DF2_zero_point_change_to_the_top_eV": -0.12, "rev-vdW-DF2_prefactor_over_the_top_at_300_°C_per_s": "3.8e+12", "log10_rate_constant_per_s": {"rev-vdW-DF2": [9.2, 10.2, 10.9], "r²SCAN+rVV10": [8.1, 9.3, 10.1], "optB88-vdW": [8.3, 9.5, 10.3], "RPBE": [9.8, 10.3, 10.6], "range": [1.7, 1.0, 0.8], "range_without_RPBE": [1.1, 0.9, 0.8]}}, "backward": {"rev-vdW-DF2_zero_point_change_to_the_top_eV": -0.04, "rev-vdW-DF2_prefactor_over_the_top_at_300_°C_per_s": "2.7e+11", "log10_rate_constant_per_s": {"rev-vdW-DF2": [13.0, 13.1, 13.1], "r²SCAN+rVV10": [13.0, 13.1, 13.1], "optB88-vdW": [13.0, 13.1, 13.1], "RPBE": [12.1, 11.9, 11.8], "range": [0.9, 1.2, 1.3], "range_without_RPBE": [0.0, 0.0, 0.0]}}}, "in_rev-vdW-DF2": {"apart": {"HCOOH*": "O to 2 Mo; C to 1 Mo; O to 1 Mo", "F*": "F to 3 Mo", "HF*": "F to 1 Mo", "HCOO*": "O to 2 Mo (×2); C to 2 Mo"}, "along_the_path": {"before": {"eV_against_the_top_on_the_structures_mesh": -0.44, "parting_O4–H5_Å": 0.99, "forming_H5–F6_Å": 1.85, "bonded": "O to 2 Mo; C to 1 Mo; O to 1 Mo; F to 2 Mo"}, "top": {"eV_against_the_top_on_the_structures_mesh": 0.0, "parting_O4–H5_Å": 1.21, "forming_H5–F6_Å": 1.17, "bonded": "O to 2 Mo (×2); C to 2 Mo; F to 1 Mo"}, "after": {"eV_against_the_top_on_the_structures_mesh": -0.03, "parting_O4–H5_Å": 1.45, "forming_H5–F6_Å": 1.02, "bonded": "O to 2 Mo (×2); C to 2 Mo; F to 1 Mo"}}, "at_the_top": {"bonds_to_the_slab_Å": {"O1–Mo(s)": [2.09, 2.19], "C2–Mo(s)": [2.25, 2.64], "O4–Mo(s)": [2.12, 2.36], "F6–Mo(s)": [2.18]}, "own_bonds_Å": {"O1–C2": 1.42, "C2–H3": 1.1, "C2–O4": 1.47, "O4–H5": 1.21, "H5–F6": 1.17}, "bader_charge_e": -1.64, "bader_charges_e": {"O1": -1.06, "C2": 0.56, "H3": 0.06, "O4": -1.12, "H5": 0.66, "F6": -0.73}, "work_function_eV": {"clean": 4.84, "with_it": 4.78}, "d_band_centre_of_the_bonded_atoms_when_clean_eV": -0.21, "largest_move_of_a_slab_atom_Å": 0.13, "wavenumbers_cm-1": "403i 100 143 166 239 348 396 436 523 550 618 831 876 1085 1148 1212 1431 2938", "structure_Å": "O1 0.00 0.00 1.67; C2 -0.39 1.35 1.87; H3 -0.11 1.70 2.88; O4 -1.85 1.32 1.75; H5 -2.70 0.60 2.21; F6 -3.66 -0.09 2.22; Mo(s) 1.34 -0.23 0.08; Mo(s) -1.43 -0.23 0.02; Mo(s) 0.40 2.45 0.07; Mo(s) -2.43 2.47 0.06; Mo(s) -4.20 -0.19 0.11"}}, "notes": ["In rev-vdW-DF2, r²SCAN+rVV10, optB88-vdW the top lies below the reactants or the products, so the barrier is only the rise to the higher of those."], "run_times": ["a search for a fragment's poses with the learned potential PET-MAD (69 atoms): 295 s on 16 vCPUs (AMD EPYC).", "a search for a step's saddles with the learned potential PET-MAD (70 atoms): 1,550 s on 16 vCPUs (AMD EPYC).", "rev-vdW-DF2 search for a saddle and its ends in our DFT code, with the learned potential PET-MAD choosing the steps (70 atoms): 780 s on 16 vCPUs (AMD EPYC).", "rev-vdW-DF2 relaxation of a slab in our DFT code (64 atoms): 29 s on 16 vCPUs (AMD EPYC).", "rev-vdW-DF2 single point on a slab in our DFT code, with a search for lower electronic states, 3 runs (64 to 70 atoms): 19 to 336 s each on 16 vCPUs (AMD EPYC).", "r²SCAN+rVV10 single point on a slab in our DFT code, with a search for lower electronic states, 2 runs (64 to 70 atoms): 123 to 226 s each on 16 vCPUs (AMD EPYC).", "optB88-vdW single point on a slab in our DFT code, with a search for lower electronic states, 2 runs (64 to 70 atoms): 37 to 61 s each on 16 vCPUs (AMD EPYC).", "RPBE single point on a slab in our DFT code, with a search for lower electronic states, 2 runs (64 to 70 atoms): 32 to 53 s each on 16 vCPUs (AMD EPYC).", "searches for saddles and their ends with a learned potential, and not DFT (70 atoms): 17 s on one shared H100.", "rev-vdW-DF2 force constants of an adsorbate by finite differences in our DFT code (70 atoms): 579 s on 16 vCPUs (AMD EPYC)."]}